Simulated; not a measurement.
{"formula": "Ta3C2As", "space_group": "P6_3/mmc", "property": "orbital make-up of the electronic states", "method": {"name": "r²SCAN, with Löwdin's projections of the states", "program": "our DFT code", "known_error": "In our tests on 61 crystals, our DFT code and VASP agreed within 0.05 eV on a centre and 1 point on a share nine times in ten, but another choice of orbitals often changes a share by 10 to 60% of itself, and typically moves a centre by 0.1 eV, or by 0.3 for an early metal's d and 0.7 for a metal's p."}, "notes": ["Our DFT code projects the states on free atoms' orbitals, made orthogonal by Löwdin's method, and our own script averages over energy, so counts and shares are approximate.", "A shell's centre is the mean energy of the middle 80% of its filled states, over all its element's atoms, and its marks are the means around their 10% and 90% points. Its count includes its share of the bonds, so a formally empty shell has one too.", "Energies are from the Fermi level, and states are counted down to −17 eV. A shell may have gaps between its marks, so its centre is a mean and needn't be a level. Weight in a distant band can pull a mark far out, and the centre too.", "Densities of states are of both spins, and are converged to about 5%, except beside narrow peaks and in dips. Those at the Fermi level are averaged over about 0.1 eV, so beside a steep edge they take in its tail.", "The rest of the states lies in shells that aren't named, such as most elements' outer s, or in no orbital, as between the atoms. Most metals' empty p shells aren't projected on, so their neighbours' counts and shares take in part of that weight.", "These states are calculated without spin–orbit coupling, which would split Ta 5d."], "values": {"filled_shells": {"Ta 5d": {"electrons_per_atom": 3.9, "centre_eV": null, "lower_mark_eV": null, "upper_mark_eV": -0.8}, "C 2p": {"electrons_per_atom": 3.4, "centre_eV": -5.15, "lower_mark_eV": -7.2, "upper_mark_eV": -2.7}, "As 4s": {"electrons_per_atom": 1.5, "centre_eV": -12.35, "lower_mark_eV": -14.0, "upper_mark_eV": -8.1}, "As 4p": {"electrons_per_atom": 3.6, "centre_eV": -4.55, "lower_mark_eV": -7.4, "upper_mark_eV": -1.5}}, "states_at_the_fermi_level_per_eV_per_atom": 0.44, "mean_states_per_eV_per_atom_in_ranges_from_the_fermi_level": {"−1.5 to 0 eV": 0.32, "−0.3 to 0 eV": 0.51, "0 to 0.3 eV": 0.35, "0 to 1.5 eV": 0.42}, "shares_at_the_fermi_level_percent": {"Ta 5d": 74, "C 2p": 14, "As 4p": 8, "As 4s": 1, "the rest": 4}, "states_at_the_fermi_level_per_eV_per_atom_of_its_element": {"Ta 5d": 0.65, "C 2p": 0.18, "As 4s": 0.027, "As 4p": 0.2}}, "structure": {"cell": {"a": 3.217, "c": 17.449}, "sites": [["Ta", "2a", 0, 0, 0], ["Ta", "4f", "1/3", "2/3", 0.1418], ["C", "4f", "1/3", "2/3", 0.5732], ["As", "2b", 0, 0, 0.25]], "relaxed_in": "r²SCAN", "starting_structure": "a calculated one from the Open Quantum Materials Database"}, "ground_state": {"method": "r²SCAN", "program": "our DFT code", "energy_above_hull_meV_per_atom": 71, "magnetic_order": "none"}, "notes_on_the_results": {"notes": ["Part of Ta 5d lies far down, among the s bands, which pull its lower mark down to −10.3 eV, and can pull its centre too, which comes out at −4.42 eV, so neither is given as a value.", "Within 1.5 eV of the Fermi level the density of states, per eV and atom and averaged over about 0.1 eV, is highest (0.55) at −0.20 eV. Within 1.5 eV of the Fermi level it is lowest (0.13) at −1.00 eV."]}, "run_times": {"this_property": ["Our DFT code, r²SCAN single point with density of states (12 atoms, 507 k-points, 2,116-point k-mesh for the density of states): 17 s on 16 vCPUs (AMD EPYC)."]}}